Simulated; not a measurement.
{"formula": "InSbO4", "space_group": "P2_1/c", "property": "electric field gradients and quadrupole couplings", "method": {"name": "r²SCAN", "program": "dft", "known_error": "In our tests on 74 crystals, 83 quadrupole couplings of various elements lay typically 10% from the measured ones, and within 25% four times in five, though small ones can be far off."}, "notes": ["The gradients are for atoms at rest. Vzz is the tensor's principal value of largest size. A coupling is the size of eQVzz/h, for the isotope's tabulated quadrupole moment Q (Stone, IAEA, INDC(NDS)-0833, 2021). A site's number counts its element's sites in the structure's order.", "Spin–orbit coupling is left out, which can move the gradients at and beside In and Sb. In our tests it moved some heavy elements' by next to nothing, and Bi's in Bi₂Se₃ by over half.", "The remaining notes are on the crystal's structure and ground state.", "The gap of an oxide of Zn, Cd, In or tetravalent Sn in r²SCAN is often half the real one."], "caution": "Some of these results are doubtful; see the notes after them.", "structure": {"cell": {"a": 5.754, "b": 4.802, "c": 5.691, "beta": 111.22}, "sites": [["In", "2a", 0, 0, 0], ["Sb", "2d", 0.5, 0, 0.5], ["O", "4e", 0.1712, 0.1714, 0.3686], ["O", "4e", 0.3631, 0.7141, 0.6737]], "relaxed_in": "r²SCAN", "starting_structure": "a calculated one from the Alexandria database"}, "values": {"sites": {"In": {"Vzz_1e21_V_per_m2": 11.4, "asymmetry": 0.48, "isotope": "115In", "quadrupole_coupling_size_MHz": 213, "highest_NQR_line_MHz": 34.8}, "Sb": {"Vzz_1e21_V_per_m2": -12.5, "asymmetry": 0.26, "Vzz_axis": "towards a neighbouring O", "isotope": "121Sb", "quadrupole_coupling_size_MHz": 164, "highest_NQR_line_MHz": 48.6}, "O1": {"Vzz_1e21_V_per_m2": -10.5, "asymmetry": 0.85, "isotope": "17O", "quadrupole_coupling_size_MHz": 6.49, "highest_NQR_line_MHz": 1.76}, "O2": {"Vzz_1e21_V_per_m2": -10.7, "asymmetry": 0.83, "isotope": "17O", "quadrupole_coupling_size_MHz": 6.65, "highest_NQR_line_MHz": 1.81}}}, "ground_state": {"method": "r²SCAN", "program": "dft", "energy_above_hull_meV_per_atom": 0, "magnetic_order": "none"}, "notes_on_the_results": {"notes": ["By Löwdin's projections, Sb's p orbital along the axis of Vzz holds 0.58 electrons, and the two across it 0.58 each on average. These counts move charge from anions to cations, so they compare only between sites with like neighbours, and to about 0.03 electron. In our tests an imbalance of under 0.2 electron followed the gradient poorly.", "Where the asymmetry is near 1, Vzz's sign and axis say little."]}, "run_times": {"this_property": ["r²SCAN single point with electric field gradients (12 atoms, 240 k-points): 13 s on 4 vCPUs (AMD EPYC).", "r²SCAN single point (12 atoms, 240 k-points): 18 s on 4 vCPUs (AMD EPYC).", "Together these used 2.1 vCPU-minutes."]}}